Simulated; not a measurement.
{"formula": "V2Ni2Ga", "space_group": "Cmmm", "property": "Bader charges", "method": {"name": "r²SCAN, with Bader's analysis of the density", "program": "our DFT code", "known_error": "In our tests on over 100 crystals, our DFT code's and VASP's mean charges of an element differed by 0.01 e in the median, and by about 0.3 e at most, in perchlorates, where our DFT code's match a calculation with all the electrons."}, "notes": ["A Bader charge is not an oxidation state: in a salt it's usually smaller, and in an alloy it also counts how the atoms share the space.", "Our own script averages the atoms' charges, and gives any maximum of the density on a bond between two like atoms of a non-metal or metalloid to those atoms.", "Electrons between the atoms, as in an electride, count as an atom's unless the density has a maximum there."], "caution": "The crystal's structure or ground state is in some doubt; see the notes after the results.", "values": {"mean_charges_e": {"V": 0.87, "Ni": -0.64, "Ga": -0.45}, "mean_basin_volumes_Å3": {"V": 10.6, "Ni": 12.6, "Ga": 15.0}}, "structure": {"cell": {"a": 4.011, "b": 12.052, "c": 2.545}, "sites": [["V", "4i", 0, 0.1174, 0], ["Ni", "4j", 0, 0.302, 0.5], ["Ga", "2c", 0.5, 0, 0.5]], "relaxed_in": "r²SCAN", "starting_structure": "a calculated one from the Alexandria database"}, "ground_state": {"method": "r²SCAN", "program": "our DFT code", "energy_above_hull_meV_per_atom": 54, "magnetic_order": "antiferromagnetic"}, "notes_on_the_results": {"notes": ["The remaining notes are on the crystal's structure and ground state.", "Only some starts reach its moments, and DFT often gives such a metal moments that the real one lacks, so this one's may not be real."]}, "run_times": {"this_property": ["Our DFT code, r²SCAN single point with Bader charges (10 atoms, 672 k-points, spin-polarised): 41 s on 16 vCPUs (AMD EPYC)."]}}